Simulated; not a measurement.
{"formula": "V5NiRh6", "space_group": "Immm", "property": "relaxed structure and formation energy", "method": {"name": "r²SCAN", "program": "dft", "known_error": "On magnetic metals in our tests, it missed measured formation enthalpies by 0.08 eV per atom and volumes by 2% on average. Its competing phases and elements may have used any of our builds. Put on one zero, their energies agreed within 0.13 meV per atom in nine of ten, but about one magnetic run in fifty ended in another state."}, "notes": ["A learned potential took the relaxation's first steps, and DFT finished it. No distortion of lower symmetry was looked for, except any that an order of spins or orbitals brings, so the crystal may be unstable against one.", "The hull is built from a list of measured and predicted phases of these elements, in the same method. Most of those were relaxed by a learned potential and then loosely by DFT, which in a few left the potential's cell as it was.", "In our tests the cohesive energies of 22 transition metals missed by 0.4 eV per atom on average, and a compound carries its elements' errors in proportion.", "The states at the Fermi level are averaged over about 0.1 eV.", "A label such as V1 counts that element's sites, in the structure's order.", "The formation energy is relative to bcc V, ferromagnetic fcc Ni and fcc Rh.", "Our list of phases has no other structure of this formula, so none was compared.", "r²SCAN can give a metal moments that are too large, or that the real one lacks, and can choose the wrong order."], "caution": "Some of these results are doubtful; see the notes after them.", "values": {"formation_energy_eV_per_atom": -0.384, "energy_above_hull_meV_per_atom": 30, "cohesive_energy_eV_per_atom": 5.44, "band_gap_eV": 0.0, "states_at_fermi_level_per_eV_per_atom": 0.7, "unenhanced_sommerfeld_coefficient_mJ_per_K2_per_mol_of_atoms": 1.65, "density_g_per_cm3": 9.75, "volume_Å3_per_atom": 13.22, "magnetic_order": "antiferromagnetic", "kind_of_order_is_decided_in_this_method": false, "net_moment_μB_per_formula_unit": 0.0, "dimensions_of_bonding": 3, "is_polar": false, "nearest_neighbours_Å": {"V–Rh": 2.57, "Ni–Rh": 2.58, "V–V": 2.62}, "neighbours": {"V1": "4 V at 2.62 Å and 8 Rh (4 at 2.65 and 4 at 2.69 Å) [cuboctahedron]", "V2": "8 Rh (6 at 2.60 and 2 at 2.63 Å), 2 Ni at 2.75 Å and 2 V at 2.78 Å [cuboctahedron]", "V3": "8 Rh (2 at 2.57, 4 at 2.67 and 2 at 2.69 Å) and 4 V (2 at 2.62 and 2 at 2.78 Å) [cuboctahedron]", "Ni": "8 Rh at 2.58 Å and 4 V at 2.75 Å [cuboctahedron]", "Rh1": "6 V (2 at 2.57, 2 at 2.60 and 2 at 2.69 Å), 2 Ni at 2.58 Å and 4 Rh at 2.72 Å [cuboctahedron]", "Rh2": "1 Ni at 2.58 Å, 7 V at 2.60 to 2.69 Å and 4 Rh at 2.72 Å [cuboctahedron]"}, "shortest_distances_of_other_pairs_Å": {"Ni–Ni": 3.86}, "lowest_mixture_of_other_formulas": [{"formula": "VRh", "space_group": "Cmmm", "share_of_atoms": 0.667, "formation_energy_eV_per_atom": -0.442, "structure_is_from": "the Materials Project"}, {"formula": "VRh3", "space_group": "P6_3/mmc", "share_of_atoms": 0.222, "formation_energy_eV_per_atom": -0.424, "structure_is_from": "the Materials Project"}, {"formula": "VNi3", "space_group": "I4/mmm", "share_of_atoms": 0.111, "formation_energy_eV_per_atom": -0.223, "structure_is_from": "the Materials Project"}], "energy_above_that_mixture_meV_per_atom": 30}, "structure": {"cell": {"a": 3.864, "b": 7.159, "c": 11.466}, "sites": [["V", "2a", 0, 0, 0], ["V", "4i", 0, 0, 0.3296], ["V", "4j", 0.5, 0, 0.1548], ["Ni", "2d", 0.5, 0, 0.5], ["Rh", "4h", 0, 0.2395, 0.5], ["Rh", "8l", 0, 0.2576, 0.1664]], "relaxed_in": "r²SCAN", "before_relaxation": {"source": "a calculated one from the Alexandria database", "space_group": "Immm", "cell": {"a": 3.88, "b": 7.23, "c": 11.596}, "sites": [["V", "2a", 0, 0, 0], ["V", "4i", 0, 0, 0.3304], ["V", "4j", 0.5, 0, 0.1535], ["Ni", "2d", 0.5, 0, 0.5], ["Rh", "4h", 0, 0.2418, 0.5], ["Rh", "8l", 0, 0.2557, 0.1667]]}}, "notes_on_the_results": {"notes": ["The VRh₃ in the mixture lies 9 meV per atom below a measured form, which is in space group Pm-3m (COD 1523066).", "The magnetic order is undecided, since the lowest states are too close to rank with confidence."]}, "run_times": {"relaxation_and_ground_state": ["The learned potential PET-OMat, first guess at the structure, which DFT may not use (12 atoms): 9 s on 4 vCPUs (Intel Xeon).", "r²SCAN single point (12 atoms, 72 k-points, spin-polarised): 7.0 min on 4 vCPUs (Intel Xeon).", "r²SCAN single point, 4 runs (24 atoms, 144 k-points, spin-polarised, light settings): 70 s to 3.0 min each on 16 vCPUs, summing to 7.7 min.", "r²SCAN relaxation, 4 runs (12 atoms, spin-polarised): from 13 s to 65 s (both of those: 288 k-points, 6 steps) on 16 vCPUs, summing to 2.9 min.", "r²SCAN single point, 21 runs (12 atoms, 189 k-points, light settings): from 17 s to 1.8 min (spin-polarised) on 4 vCPUs (Intel Xeon), summing to 21 min.", "r²SCAN single point, 21 runs (spin-polarised): from 12 s (12 atoms, 288 k-points, light settings) to 87 s (24 atoms, 150 k-points, light settings) on 16 vCPUs, summing to 15 min.", "r²SCAN single point with band energies (24 atoms, 270 k-points, bands at 150 k-points, spin-polarised): 2.1 min on 16 vCPUs (Intel Xeon).", "Together these used 9.1 vCPU-hours."]}}